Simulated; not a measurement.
{"formula": "Zn3BeSe4", "space_group": "P-43m", "property": "surface energy and band edges", "of": {"face": "(1 0 0)", "termination": "half a plane of Zn, with 2 Se at 1.46 Å beneath it as cut"}, "method": {"name": "r²SCAN on a slab, with HSE06 for the band edges that are marked so", "program": "dft", "known_error": "In our tests on ten faces, ionisation energies were on average 0.4 eV off in HSE06 and 0.8 in r²SCAN, and up to 1.1 and 1.7 too low (MgO), and seven faces' affinities 0.3 and 0.4 eV off on average, and up to 0.9 and 1.2; the surface energy is untested."}, "notes": ["The cut leaves half of one plane on each side, and a face that ends in a whole plane can have very different values.", "The cut breaks 13.0 Zn–Se (2.44 Å) bonds per nm², for the two new faces together.", "The slab is bare and stoichiometric. A learned potential (PET-OMat) chose its cut and starting positions, from which r²SCAN relaxed it, with its middle held. A reconstruction may have been missed.", "The remaining notes are on the crystal's structure and ground state.", "The gap in r²SCAN is typically 20 to 30% too narrow, by our tests."], "caution": "Some of these results are doubtful; see the notes after them.", "structure": {"cell": {"a": 5.54}, "sites": [["Zn", "3c", 0, 0.5, 0.5], ["Be", "1a", 0, 0, 0], ["Se", "4e", 0.2367, 0.2367, 0.2367]], "relaxed_in": "r²SCAN", "starting_structure": "a calculated one, made by putting other elements into a structure from the Materials Project or the Crystallography Open Database and relaxing it with the learned potential PET-OMat", "slab": {"atoms": 32, "thickness_A": 22.2, "surface_cell": {"a": 5.54, "b": 5.54, "gamma": 90.0}}}, "values": {"surface_energy_J_per_m2": 0.66, "ionisation_energy_eV": 5.6, "electron_affinity_eV": 3.13, "ionisation_energy_hse06_eV": 5.89, "electron_affinity_hse06_eV": 2.9, "gap_at_face_eV": 2.48, "tensile_surface_stress_averaged_over_directions_N_per_m": -0.3, "outer_atoms_move_out_from_slab_middle_A": {"Zn": -1.17}}, "ground_state": {"method": "r²SCAN", "program": "dft", "energy_above_hull_meV_per_atom": 17, "magnetic_order": "none"}, "notes_on_the_results": {"notes": ["Relaxing moves Zn atoms by up to 1.2 Å, so the values are of a face that has rearranged, and may no longer end as it was cut."]}, "run_times": {"this_property": ["The learned potential PET-OMat, first guess at the structure, which DFT may not use (8 atoms): 9 s on 4 vCPUs (Intel Xeon).", "The learned potential PET-OMat, screening and relaxations of candidate slabs, 4 runs (at most 128 atoms): from 42 s (1 face) to 3.9 min (9 faces) on 16 vCPUs (AMD EPYC), summing to 6.8 min.", "r²SCAN single point, 9 runs: from 18 s (40 atoms, 12 k-points, cell with vacuum) to 8.6 min (104 atoms, 28 k-points, cell with vacuum) on 16 vCPUs (AMD EPYC), summing to 28 min.", "r²SCAN single point, 5 runs: from 12 s (24 atoms, 9 k-points, cell with vacuum) to 2.9 min (8 atoms, 1,218 k-points) on 4 vCPUs (AMD EPYC), summing to 4.4 min.", "r²SCAN single point, 5 runs: from 6 s (8 atoms, 80 k-points) to 37 s (24 atoms, 16 k-points, cell with vacuum) on 4 vCPUs, summing to 95 s.", "r²SCAN relaxation in a fixed cell, 2 runs (24 atoms, 9 k-points, cell with vacuum, 4 steps): 17 to 36 s each on 4 vCPUs.", "r²SCAN relaxation in a fixed cell, 2 runs (9 k-points, cell with vacuum): 7 s (32 atoms, 2 steps) and 31 s (40 atoms, 4 steps) on 16 vCPUs (AMD EPYC).", "r²SCAN single point with band energies, 2 runs (cell with vacuum): 28 s (32 atoms, 16 k-points, bands at 20 k-points) and 54 s (40 atoms, 12 k-points, bands at 22 k-points) on 16 vCPUs (AMD EPYC).", "r²SCAN single point with band energies (8 atoms, 54 k-points, bands at 1 k-point): 7 s on 4 vCPUs (AMD EPYC).", "HSE06 single point (8 atoms, 54 k-points): 9 s on 16 vCPUs (AMD EPYC).", "HSE06 single point, 2 runs (24 atoms, cell with vacuum): 31 s (9 k-points) and 40 s (6 k-points) on 16 vCPUs (AMD EPYC).", "Together these used 11 vCPU-hours.", "These runs were for 5 cuts of its faces together."]}}